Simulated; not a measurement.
{"formula": "ZrSiO4", "space_group": "I4_1/a", "property": "dielectric response", "method": {"name": "r²SCAN perturbation theory, at 0 K", "program": "dft", "known_error": "In our tests against measurements, in r²SCAN, electronic permittivities under 5, in transition metals' compounds, were typically 10% off (4 crystals), and static ones under 20 were 4% off (85, mostly measured at room temperature)."}, "notes": ["The indices and the reflectance, at normal incidence, hold well below the gap and above the vibrations, and the polarisability is by Clausius and Mossotti's relation. A single permittivity is a mean over directions, and the single index and the reflectance follow from the mean electronic permittivity. The principal indices are listed lowest first, and the birefringence is their spread.", "Tensors have x along a and y in the plane of a and b, and a Born tensor is that of the atom at its site's listed position, with a row for each direction of the field.", "The listed frequencies are harmonic, at Γ and transverse, with each degenerate set given once. Stability away from Γ wasn't calculated.", "The remaining notes are on the crystal's structure and ground state.", "The measured crystal that matches it was made under high pressure, and may be only metastable at normal pressure.", "A real form can lie above another if it is made at high pressure or temperature. DFT can also misrank two forms, as r²SCAN puts rutile above anatase, and hcp Co above bcc.", "The gap in r²SCAN is typically 20 to 30% too narrow, by our tests."], "values": {"static_permittivity": 14.9, "electronic_permittivity": 4.22, "ionic_permittivity": 10.7, "refractive_index": 2.06, "principal_refractive_indices": [2.048, 2.059, 2.059], "birefringence": 0.011, "reflectance_below_the_gap": 0.119, "electronic_polarisability_Å3_per_formula_unit": 7.31, "static_permittivity_tensor": [[15.6, 0, 0], [0, 15.6, 0], [0, 0, 13.6]], "electronic_permittivity_tensor": [[4.24, 0, 0], [0, 4.24, 0], [0, 0, 4.19]], "born_charges_e": [{"site": "Zr", "mean": 5.1, "tensor": [[5.07, -0.12, 0], [0.12, 5.07, 0], [0, 0, 5.18]]}, {"site": "Si", "mean": 3.94, "tensor": [[4.24, 0.08, 0], [-0.08, 4.24, 0], [0, 0, 3.34]]}, {"site": "O", "mean": -2.26, "tensor": [[-2.33, -0.55, -0.35], [-0.57, -2.32, 0.41], [-0.21, 0.32, -2.13]]}], "infrared_active_frequencies_cm-1": [241, 264, 360, 360, 496, 597, 794, 847], "permittivity_that_each_adds": [4.31, 1.52, 1.58, 0.98, 0.68, 0.39, 0.23, 0.98], "other_optical_frequencies_cm-1": [200, 237, 293, 323, 346, 392, 402, 451, 461, 552, 604, 625, 836, 845, 862, 890], "highest_polar_longitudinal_frequency_cm-1": 1023}, "measured": ["Measured on ZrSiO4 (zircon, I41/amd): electronic permittivity 3.84 (at optical frequencies, approximate).", "Measured on ZrSiO4 (phase not stated): electronic permittivity 3.8 (refractive index squared).", "Measured: highest zone-centre phonon 887 cm⁻¹ (298 K, Raman).", "Measured on ZrSiO4 (zircon, I41/amd): refractive index 1.925 (at 589 nm).", "Measured on ZrSiO4 (zircon, I41/amd): refractive index 1.95 (average value).", "Measured on ZrSiO4 (phase not stated): refractive index 1.94 (average over directions).", "Measured on ZrSiO4 (zircon, I41/amd): size of the birefringence 0.055 (at 589 nm).", "Measured on ZrSiO4 (zircon, I41/amd): size of the birefringence 0.059 (high-type zircon).", "Measured on ZrSiO4 (phase not stated): static permittivity 12.5 (approximate value).", "Measured on ZrSiO4 (zircon, I41/amd): static permittivity 12 (ceramic, approximate value).", "Measured on ZrSiO4 (zircon, I41/amd): static permittivity 12 (293 K)."], "structure": {"origin_choice": 2, "cell": {"a": 4.739, "c": 10.534}, "sites": [["Zr", "4a", 0, 0.25, 0.125], ["Si", "4b", 0, 0.25, 0.625], ["O", "16f", 0.157, 0.0087, 0.2977]], "relaxed_in": "r²SCAN", "starting_structure": "a measured one from the Crystallography Open Database"}, "ground_state": {"method": "r²SCAN", "program": "dft", "energy_above_hull_meV_per_atom": 69, "magnetic_order": "none"}, "notes_on_the_results": {"notes": ["Of the 10.7 that the ions add to the mean permittivity, 4.31 comes from the vibration at 241 cm⁻¹ (kinetic energy 76% O and 24% Zr), 1.58 from that at 360 cm⁻¹ (64% O, 22% Zr and 14% Si) and 1.52 from that at 264 cm⁻¹ (49% Zr, 27% O and 24% Si). The polar vibrations' mean frequency, weighted by what each adds and taken over inverse squares, is 296 cm⁻¹.", "The lowest optical vibration's kinetic energy is 88% Zr, and the highest one's 67% O and 33% Si.", "The structure's symmetry forbids piezoelectricity.", "The remaining notes are on the crystal's structure and ground state.", "The crystal lies 69 meV per atom above another structure of this formula, a measured one (COD 9002555) in space group I4_1/amd."]}, "run_times": {"this_property": ["r²SCAN DFPT Γ-point phonons, permittivity and Born charges with their ground state (12 atoms, 75 k-points): 36 s on 16 vCPUs (AMD EPYC)."]}}